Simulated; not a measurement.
{"formula": "CoNiGe2", "space_group": "Pmc2_1", "property": "electric field gradients and quadrupole couplings", "method": {"name": "r²SCAN", "program": "our DFT code", "known_error": "In our tests on 74 crystals, none a known magnet or with a U, 83 quadrupole couplings lay typically 10% from the measured ones, but small ones can be far off, and in four salts with nearly degenerate d orbitals Fe's Mössbauer splittings were mostly 1.6 to 3 times too large."}, "notes": ["The gradients are for atoms at rest. Vzz is the tensor's principal value of largest size. A coupling is the size of eQVzz/h, for the isotope's tabulated quadrupole moment Q (Stone, IAEA, INDC(NDS)-0833, 2021). A site's number counts its element's sites in the structure's order.", "The gradient at Ni is less sure than the known error says. In our repeats of gradients over 0.3 × 10²¹ V/m² that passed our other checks, our DFT code's and VASP's sizes differed by over a quarter at 17 of 48 sites of Ni and 12 of 44 of Ir, against 4% of all others.", "The gradients are those of the magnetic state, whose order, uneven filling of the orbitals or slight distortion can give a site a gradient or an asymmetry that the structure's symmetry forbids. Where it makes a site's atoms differ, the largest is given. An NQR line leaves out the hyperfine field of that order, which would split it.", "The remaining notes are on the crystal's structure and ground state.", "r²SCAN puts the magnetic metals Cr, Fe and Co too low in energy beside many of their compounds, so one that has been made can seem unstable, most of all where that element is among its competing phases."], "caution": "Some of these results are doubtful; see the notes after them.", "structure": {"cell": {"a": 3.395, "b": 5.9, "c": 5.233}, "sites": [["Co", "2a", 0, 0.049, 0], ["Ni", "2b", 0.5, 0.4442, 0.0082], ["Ge", "2a", 0, 0.326, 0.3133], ["Ge", "2b", 0.5, 0.1618, 0.6989]], "relaxed_in": "r²SCAN", "starting_structure": "a guess, made by putting other elements into another crystal's structure, and relaxing or resizing it with learned potentials"}, "values": {"sites": {"Co": {"Vzz_1e21_V_per_m2": -1.07, "asymmetry": 0.18, "Vzz_axis": "at 40° to its shortest bond (to Ge)", "isotope": "59Co", "quadrupole_coupling_size_MHz": 10.8, "highest_NQR_line_MHz": 2.31}, "Ni": {"Vzz_1e21_V_per_m2": 1.61, "asymmetry": 0.45, "isotope": "61Ni", "quadrupole_coupling_size_MHz": 6.31, "highest_NQR_line_MHz": 3.26}, "Ge1": {"Vzz_1e21_V_per_m2": -6.74, "asymmetry": 0.12, "isotope": "73Ge", "quadrupole_coupling_size_MHz": 32.0, "highest_NQR_line_MHz": 5.32}, "Ge2": {"Vzz_1e21_V_per_m2": 8.88, "asymmetry": 0.51, "isotope": "73Ge", "quadrupole_coupling_size_MHz": 42.1, "highest_NQR_line_MHz": 6.87}}}, "ground_state": {"method": "r²SCAN", "program": "our DFT code", "energy_above_hull_meV_per_atom": 4, "magnetic_order": "antiferromagnetic", "kind_of_order_is_decided_in_this_method": false}, "notes_on_the_results": {"notes": ["By Löwdin's projections, Co's d orbitals hold 8.01 electrons, and dxy + dx²−y² − (dxz + dyz)/2 − dz² is −0.03, with z along the axis of Vzz. These counts move charge from anions to cations, so they compare only between sites with like neighbours, and to about 0.03 electron. A positive imbalance makes Vzz more positive, but uneven p orbitals, which aren't counted, often outweigh it.", "At Ni, Ge1 and Ge2, a coarser mesh of k-points may change the gradient by up to a quarter, or by 0.04 × 10²¹ V/m² where it is small.", "The remaining notes are on the crystal's structure and ground state.", "The magnetic order is undecided, since the lowest states are too close to rank with confidence. DFT often gives a metal weak moments that the real one lacks, so this one's may not be real."]}, "run_times": {"this_property": ["Our DFT code, r²SCAN single point with electric field gradients, 2 runs (16 atoms, spin-polarised): 91 s (420 k-points) and 2.2 min (864 k-points) on 16 vCPUs (AMD EPYC).", "Our DFT code, r²SCAN single point (16 atoms, 420 k-points, spin-polarised): 86 s on 16 vCPUs (AMD EPYC).", "Together these used 82 vCPU-minutes."]}}